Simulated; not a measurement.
{"formula": "BiScS2", "space_group": "R-3m", "property": "orbital make-up of the electronic states", "method": {"name": "r²SCAN, with Löwdin's projections of the states", "program": "our DFT code", "known_error": "In our tests on 61 crystals, our DFT code and VASP agreed within 0.05 eV on a centre and 1 point on a share nine times in ten, but another choice of orbitals often changes a share by 10 to 60% of itself, and typically moves a centre by 0.1 eV, or by 0.3 for an early metal's d and 0.7 for a metal's p."}, "notes": ["Our DFT code projects the states on free atoms' orbitals, made orthogonal by Löwdin's method, and our own script averages over energy, so counts and shares are approximate.", "A shell's centre is the mean energy of the middle 80% of its filled states, over all its element's atoms, and its marks are the means around their 10% and 90% points. Its count includes its share of the bonds, so a formally empty shell has one too.", "Energies are from the Fermi level, and states are counted down to −17 eV. A shell may have gaps between its marks, so its centre is a mean and needn't be a level. Weight in a distant band can pull a mark far out, and the centre too.", "Densities of states are of both spins, and are converged to about 5%, except beside narrow peaks and in dips. Those at the Fermi level are averaged over about 0.1 eV, so beside a steep edge they take in its tail.", "The rest of the states lies in shells that aren't named, such as most elements' outer s, or in no orbital, as between the atoms. Most metals' empty p shells aren't projected on, so their neighbours' counts and shares take in part of that weight.", "The d shell of Sc is wide enough to take in part of the neighbours' states, so its weight in the filled states and at the Fermi level can be too high.", "These states are calculated without spin–orbit coupling, which would split Bi 6p."], "values": {"filled_shells": {"Bi 6s": {"electrons_per_atom": 2.0, "centre_eV": -10.91, "lower_mark_eV": -13.2, "upper_mark_eV": -6.7}, "Bi 6p": {"electrons_per_atom": 2.7, "centre_eV": -2.89, "lower_mark_eV": null, "upper_mark_eV": -0.6}, "Sc 3d": {"electrons_per_atom": 1.6, "centre_eV": null, "lower_mark_eV": null, "upper_mark_eV": -2.3}, "S 3p": {"electrons_per_atom": 4.8, "centre_eV": -3.29, "lower_mark_eV": -4.9, "upper_mark_eV": -1.9}}, "states_at_the_fermi_level_per_eV_per_atom": 0.14, "mean_states_per_eV_per_atom_in_ranges_from_the_fermi_level": {"−1.5 to 0 eV": 0.18, "−0.3 to 0 eV": 0.14, "0 to 0.3 eV": 0.14, "0 to 1.5 eV": 0.37}, "shares_at_the_fermi_level_percent": {"Bi 6p": 83, "S 3p": 6, "Sc 3d": 4, "Bi 6s": 4, "the rest": 3}, "states_at_the_fermi_level_per_eV_per_atom_of_its_element": {"Bi 6s": 0.02, "Bi 6p": 0.46, "Sc 3d": 0.024, "S 3p": 0.016}}, "structure": {"cell": {"a": 3.682, "c": 25.255}, "sites": [["Bi", "3a", 0, 0, 0], ["Sc", "3b", 0, 0, 0.5], ["S", "6c", 0, 0, 0.1101]], "relaxed_in": "r²SCAN", "starting_structure": "a calculated one from the Alexandria database"}, "ground_state": {"method": "r²SCAN", "program": "our DFT code", "energy_above_hull_meV_per_atom": 50, "magnetic_order": "none"}, "notes_on_the_results": {"notes": ["Part of Sc 3d lies far down, among the s bands, which pull its lower mark down to −10.5 eV, and can pull its centre too, which comes out at −3.81 eV, so neither is given as a value.", "Part of Bi 6p lies far down, among the s bands, which pull its lower mark down to −7.6 eV, so that isn't given as a value.", "Within 1.5 eV of the Fermi level the density of states, per eV and atom and averaged over about 0.1 eV, is highest (0.82) at the upper end of that range. Within 1.5 eV of the Fermi level it is lowest (0.14) at −0.20 eV."]}, "run_times": {"this_property": ["Our DFT code, r²SCAN single point with density of states (4 atoms, 11×11×11 k-mesh, 21×21×21 k-mesh for the density of states): 13 s on 16 vCPUs (AMD EPYC)."]}}